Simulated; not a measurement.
{"formula": "NiPt3", "space_group": "Pm-3m", "property": "altermagnetism and spin splitting", "method": {"name": "r²SCAN", "program": "dft", "known_error": "Its classing of a given order agreed with a second analysis for all 137 antiferromagnets in our tests, so it is as sure as the calculated order and structure."}, "notes": ["In the calculated order, spins are opposed in all of the Ni–Ni pairs at 3.85 Å and in none at 5.45 Å. The real crystal's pattern can be another.", "The values leave out spin–orbit coupling.", "The remaining notes are on the crystal's structure and ground state.", "r²SCAN can give a metal moments that are too large, or that the real one lacks, and can choose the wrong order."], "structure": {"cell": {"a": 3.851}, "sites": [["Ni", "1a", 0, 0, 0], ["Pt", "3c", 0, 0.5, 0.5]], "relaxed_in": "r²SCAN", "starting_structure": "a calculated one from the Materials Project"}, "values": {"is_altermagnet": false, "largest_spin_moment_within_a_sphere_μB": 1.08}, "ground_state": {"method": "r²SCAN", "program": "dft", "energy_above_hull_meV_per_atom": 13, "magnetic_order": "antiferromagnetic"}, "notes_on_the_results": {"notes": ["It isn't an altermagnet, since a translation takes one spin's atoms to the other's, which makes the two spins' bands the same at every k-point. None of the orders that were searched is one.", "The remaining notes are on the crystal's structure and ground state.", "Another structure of this formula, one built by analogy with a form of CoPt₃, in space group R-3m, lies 10 meV per atom below the crystal."]}}